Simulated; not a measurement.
{"title": "Electromigration barriers: the Ru adatom on RuSi(211)", "crystal": {"formula": "RuSi", "structure": "CsCl type", "space group": "Pm-3m (221)", "r²SCAN conventional cell's edges in Å, and its angles": [2.914, 2.914, 2.914, 90.0, 90.0, 90.0]}, "face": "An ideal cut, bare and relaxed, with no search for a reconstruction or segregation. It has Ru and Si outermost.", "method": "Plane-wave PAW DFT, in a periodic slab of 128 atoms, 8.2 Å thick, with its lowest layers held, about 15 Å of vacuum and a dipole correction, at the perfect crystal's lattice at 0 K, with no spin–orbit coupling or zero-point energy. The learned potential PET-MAD proposed the starting structures, and gives none of the values. Structures and vibrations are r²SCAN's, without spin, with 0.25 eV of Gaussian smearing and k-points about 0.24 Å⁻¹ apart. Energies are single points on an interpolated mesh that is twice as fine, extrapolated from 0.15 eV of smearing to none, each with a search for lower electronic and magnetic states at 0.38 Å⁻¹. PBEsol and RPBE take those structures, scaled to their own volumes of the crystal. The smooth cutoff's middle is 450 eV in r²SCAN and 360 eV in the others. In our usual cell, of 96 sites, the defect came too near its own image, so the whole search was repeated in this wider one. Forms or routes that had seemed lower in a narrower cell were then tried in this one by DFT, where they fitted, which gave nothing lower by over 0.03 eV (in runs that aren't listed here). The runs below include every cell's, and our tests of size began from the usual cells. The chemical potentials come from a bulk cell of 108 sites. The vibrations of form 2 were run separately, in 9 minutes on an H100, and aren't among its listed runs.", "lab_check": "This method missed its lab check. The main method differed from 11 measured barriers of a metal's own adatom, on faces of Al, Cu, Ir, Rh and W, by 22% on average (9 too high), and gave no value for 1 more. Our limit for passing is 20%. Vacancies, formation energies and compounds' faces are unchecked.", "our_tests": "In r²SCAN, on pure metals, larger slabs moved 47 defects' easiest barriers on average by 5% of their mean size (0.29 eV at most, and 8 by over 10%), their formation energies by 10% (0.22 eV, and 22), and 39 activation energies by 4% (0.28 eV, and 7). Denser k-points moved barriers and activation energies by under 1% on average, and δD's prefactor by up to twofold. Compounds' faces weren't tested so. A search can miss a lower form or route. ", "about": "As this defect travels it carries 1 Ru atom with it. A migration barrier is the highest saddle of the lowest route found on which the defect advances without end, over the lowest form that has the same atoms, which needn't lie on that route. How much it carries depends on its number too, so the activation energy adds its formation energy, with atoms taken from or given to the bulk. That is an effective energy at 300 °C, with the chemical potentials that the bulk's single defects set at the exact composition. δD is its number per area in equilibrium, with its vibrations' entropy, times its diffusion coefficient and an atom's volume, on a terrace with no steps or thermal expansion. Neither δD nor the activation energy is given where it forms for under 0.15 eV in this slab, since a face with so cheap a defect wouldn't stay as it was cut. Rates are from classical harmonic transition-state theory, with the forms in equilibrium with each other, and are poor for barriers under about 0.15 eV. All methods use r²SCAN's vibrations of all the free atoms, in which any mode under 0.8 THz counts as that, but for a saddle's unstable one. Diffusion is that of a walk on the listed hops. A hop with no prefactor of its own takes that of r²SCAN's limiting one, and a form with no vibrations of its own takes the entropy of r²SCAN's lowest. The walk's count of parallel paths can be threefold off. The temperatures stand for a working chip, an accelerated test and the hottest step in making its wiring, at zero pressure. The current's force isn't calculated here. Lengths are in Å, volumes in Å³, charges in e and moments in μB. Bader charges are rough, and are left out where the program found their basins unstable. In r²SCAN the Ru adatom on (211) rests at 0 K as Ru on Si's site and Si adatom, which is 0.19 eV lower, and its barrier counts from there.", "search": {"about": "The potential tried the extra atom's hops, alone and in exchange with a neighbour. The defect could have at most two further misplaced atoms or empty sites, within about 5 Å, and no deeper than 1.6 Å. It sought no saddle over 7 eV. r²SCAN screened the likely hops by single points, and refined the lowest routes by climbing-image elastic bands.", "on the potential": {"forms": 9, "elastic bands": 96}, "in r²SCAN": {"single points": 22, "relaxations": 6, "elastic bands": 6}}, "supercell": [[8.2413, -10.0935, 0.0], [8.2413, 10.0935, 0.0], [0.0, 0.0, 23.0]], "top layers of the clean face, in r²SCAN": {"Si": {"mean Bader charge": 0.63}, "Ru": {"mean Bader charge": -0.81}}, "forms, with energies over each method's lowest": [{"form": 1, "energy, eV": {"r²SCAN": 0.0, "PBEsol": 0.0, "RPBE": 0.0}, "in r²SCAN": {"parts": [{"part": "Ru on Si's site", "site's depth under the top": 0.9, "neighbours": {"Si": "1 at 2.36, 2 at 2.58, 1 at 3.00, 2 at 3.10", "Ru": "1 at 2.51, 2 at 2.57, 2 at 2.69, 1 at 2.78, 1 at 2.81"}, "Bader charge": -0.19}, {"part": "Si adatom", "height over the top": 1.04, "straight beneath": "Si, 6.9 down", "neighbours": {"Ru": "1 at 2.36, 2 at 2.42, 1 at 2.48"}, "Bader charge": 0.48}], "the parts' distances from each other, from an antisite's lattice site": [2.35], "other atoms far off any site, with that distance": [["Si", 0.71]], "structure": {"elements, in order": "Si24Ru24Si40Ru41", "positions": [[2.0603, 0.8411, 6.5], [8.2413, -7.5701, 7.6895], [10.3017, -5.8879, 8.8791], [6.181, -4.2057, 6.5], [4.1207, -2.5234, 7.6895], [6.181, -0.8412, 8.8791], [6.181, 0.8411, 6.5], [4.1207, 2.5234, 7.6895], [6.181, 4.2056, 8.8791], [6.181, 5.8879, 6.5], [12.362, -2.5234, 7.6895], [14.4223, -0.8412, 8.8791], [10.3017, -4.2057, 6.5], [8.2413, -2.5234, 7.6895], [10.3017, -0.8412, 8.8791], [10.3017, 0.8411, 6.5], [8.2413, 2.5234, 7.6895], [10.3017, 4.2056, 8.8791], [10.3017, 5.8879, 6.5], [8.2413, 7.5702, 7.6895], [2.0603, -0.8412, 8.8791], [14.4223, 0.8411, 6.5], [12.362, 2.5234, 7.6895], [6.181, -5.8879, 8.8791], [10.3017, -6.729, 6.5], [0.0, 0.0, 7.6895], [2.0603, 1.6823, 8.8791], [6.181, -1.6823, 6.5], [4.1207, -5.0468, 7.6895], [6.181, -3.3645, 8.8791], [6.181, 3.3645, 6.5], [4.1207, 0.0, 7.6895], [6.181, 1.6823, 8.8791], [14.4223, -1.6823, 6.5], [4.1207, 5.0468, 7.6895], [6.181, 6.7291, 8.8791], [10.3017, -1.6823, 6.5], [8.2413, -5.0468, 7.6895], [10.3017, -3.3645, 8.8791], [10.3017, 3.3645, 6.5], [8.2413, 0.0, 7.6895], [10.3017, 1.6823, 8.8791], [2.0603, -1.6823, 6.5], [8.2413, 5.0468, 7.6895], [10.3017, 6.7291, 8.8791], [6.181, -6.729, 6.5], [12.362, 0.0, 7.6895], [14.4223, 1.6823, 8.8791], [8.2356, -9.2812, 9.987], [2.0604, 2.4871, 11.297], [8.2461, -5.8545, 12.4076], [8.2924, -7.6725, 14.6437], [4.1191, -4.2303, 9.9979], [6.1896, -2.5598, 11.2899], [4.0853, -0.8483, 12.436], [6.1832, -4.2409, 13.7202], [4.1846, -2.6245, 14.7159], [4.1265, 0.8123, 9.987], [6.2057, 2.4989, 11.2724], [4.116, 4.239, 12.4076], [6.2424, 0.8208, 13.7759], [4.0697, 2.4209, 14.6438], [12.3569, -4.2309, 9.9927], [6.1724, 7.5338, 11.2898], [12.3446, -0.8572, 12.4127], [6.179, 5.8527, 13.7203], [12.3646, -2.5856, 14.69], [8.2465, -4.2309, 9.9927], [10.3017, -2.5906, 11.2985], [8.2587, -0.8572, 12.4128], [10.3018, -4.0632, 14.4567], [8.2388, -2.5857, 14.69], [8.2395, 0.8115, 9.9965], [10.3016, 2.4957, 11.2888], [8.2413, 4.2006, 12.4219], [10.3015, 0.7783, 13.7364], [8.2353, 2.47, 14.6878], [8.243, 5.8631, 9.9979], [10.3017, 7.5296, 11.2509], [8.2766, 9.2454, 12.4361], [10.3021, 5.8603, 13.9007], [8.1772, 7.4692, 14.7159], [12.3639, 0.8115, 9.9965], [14.3977, 2.4989, 11.2723], [12.3622, 4.2007, 12.422], [14.3608, 0.8208, 13.7758], [12.3683, 2.47, 14.6878], [2.0603, -0.5019, 15.7342], [8.2163, -6.7596, 10.0404], [2.0603, -0.0054, 11.2674], [8.2095, -8.447, 12.3408], [10.3018, -6.6294, 13.5247], [8.1395, 9.9483, 14.6965], [4.1127, -1.691, 10.0421], [6.1651, -5.0721, 11.2221], [4.1044, -3.3797, 12.3556], [6.1971, -1.7632, 13.5707], [12.4008, 5.0087, 14.6454], [4.1457, 3.3339, 10.0404], [6.1865, -0.0351, 11.22], [4.1526, 1.6464, 12.3408], [6.1646, 3.2615, 13.5736], [4.2224, -0.1455, 14.6965], [12.3561, -1.6981, 10.0337], [6.197, 5.0214, 11.2221], [12.38, -3.3947, 12.3334], [14.4063, -1.7632, 13.5706], [4.1592, 5.0145, 14.6552], [8.2472, -1.6981, 10.0337], [10.3017, -5.0989, 11.1316], [8.2234, -3.3947, 12.3334], [10.3017, -1.8091, 13.5783], [8.203, -5.079, 14.6553], [8.2407, 3.3414, 10.0409], [10.3017, -0.0274, 11.2278], [8.25, 1.6518, 12.3574], [10.3018, 3.2865, 13.5915], [8.2572, -0.0419, 14.6454], [8.2493, 8.4025, 10.0422], [10.3017, 5.0125, 11.2183], [8.2576, 6.7138, 12.3555], [2.0602, -1.7799, 13.6119], [8.2031, 5.0089, 14.6451], [12.3627, 3.3414, 10.0409], [14.4169, -0.035, 11.22], [12.3534, 1.6518, 12.3574], [6.1975, -6.832, 13.5735], [12.346, -0.0418, 14.6453], [2.0604, 0.982, 13.8954]]}}}, {"form": 2, "energy, eV": {"r²SCAN": 0.19, "PBEsol": 0.24, "RPBE": 0.08}, "in r²SCAN": {"parts": [{"part": "Ru adatom", "height over the top": 1.0, "straight beneath": "Ru, 6.8 down", "neighbours": {"Si": "1 at 2.28, 2 at 2.35", "Ru": "1 at 2.77, 2 at 2.88"}}], "its vibrations' entropy over form 1's, in k": 1.9, "its share of these defects at 300 °C": 0.13}}, {"form": 3, "energy, eV": {"r²SCAN": 0.78, "PBEsol": 0.84, "RPBE": 0.74}, "in r²SCAN": {"parts": [{"part": "Ru on Si's site", "site's depth under the top": 0.0, "moment": 1.2}, {"part": "Si adatom", "height over the top": 1.05, "straight beneath": "Si, 6.9 down", "neighbours": {"Ru": "1 at 2.39, 1 at 2.44, 1 at 2.47, 1 at 2.53", "Si": "1 at 2.70, 1 at 3.03"}}], "the parts' distances from each other, from an antisite's lattice site": [2.71]}}, {"form": 4, "energy, eV": {"r²SCAN": 0.98, "PBEsol": 1.19, "RPBE": 0.86}, "in r²SCAN": {"parts": [{"part": "Si vacancy", "site's depth under the top": 0.0}, {"part": "Si adatom", "height over the top": 1.06, "straight beneath": "Si, 6.9 down", "neighbours": {"Ru": "1 at 2.35, 1 at 2.43, 1 at 2.45, 1 at 2.47", "Si": "1 at 2.64, 1 at 2.88"}}, {"part": "Ru adatom", "height over the top": 1.06, "straight beneath": "Ru, 6.9 down", "neighbours": {"Si": "2 at 2.32, 1 at 2.35", "Ru": "1 at 2.77"}}], "the parts' distances from each other": [2.87, 2.47, 2.35]}}, {"form": 5, "energy, eV": {"r²SCAN": 1.09, "PBEsol": 1.3, "RPBE": 1.06}, "in r²SCAN": {"parts": [{"part": "Ru adatom", "height over the top": 1.25, "straight beneath": "Ru, 2.5 down", "neighbours": {"Si": "2 at 2.43, 1 at 2.80", "Ru": "1 at 2.52, 2 at 2.82"}, "moment": 1.46}], "other atoms far off any site, with that distance": [["Si", 0.85]]}}], "hops, with energies likewise": [{"hop": 1, "from form": 2, "to form": 5, "moves": ["Ru goes 1.89 Å"], "saddle, eV": {"r²SCAN": 1.14, "PBEsol": 1.32, "RPBE": 1.06}}, {"hop": 2, "from form": 4, "to form": 2, "moves": ["Si goes 2.77 Å, from off the sites to Si's site"], "saddle, eV": {"r²SCAN": 1.3, "PBEsol": 1.49, "RPBE": 1.13}}, {"hop": 3, "from form": 3, "to form": 4, "moves": ["Ru goes 2.14 Å, from Si's site to off the sites"], "saddle, eV": {"r²SCAN": 1.45, "PBEsol": 1.57, "RPBE": 1.36}}, {"hop": 4, "from form": 3, "to form": 3, "moves": ["Si goes 3.75 Å"], "saddle, eV": {"PBEsol": 1.94, "RPBE": 1.65}, "r²SCAN Vineyard prefactor from form 1, THz": 90.0}, {"hop": 5, "from form": 5, "to form": 2, "moves": ["Ru goes 3.18 Å", "Si goes 1.02 Å"], "saddle, eV": {"r²SCAN": 1.77, "PBEsol": 1.93, "RPBE": 1.68}, "r²SCAN Vineyard prefactor from form 1, THz": 190.0}], "directions": {"along [01-1]": {"the hops in one period of r²SCAN's route, each in some orientation and sense": [4, 3, 2, 2, 3], "limiting hop": {"r²SCAN": 4, "PBEsol": 4, "RPBE": 4}, "migration barrier, eV": {"PBEsol": 1.94, "RPBE": 1.65}, "form 1 isn't on this route, whose barrier from its own lowest form is, in eV": {"r²SCAN": 1.68, "PBEsol": 1.7, "RPBE": 1.57}, "activation energy, with its formation, eV": {"r²SCAN": 3.93, "PBEsol": 3.89, "RPBE": 3.51, "spread": "0.43 eV, or 11% of their mean size"}, "rates": {"r²SCAN unstable mode, i THz": 0.9, "r²SCAN Vineyard prefactor from form 1, in the fixed cell, THz": 90.0, "log10 of the passages over one such saddle each way, per second, over the number of defects in the lowest form": {"100 °C": {"r²SCAN": -11.2, "PBEsol": -12.2, "RPBE": -8.3, "spread": 3.9}, "300 °C": {"r²SCAN": -2.4, "PBEsol": -3.1, "RPBE": -0.5, "spread": 2.6}, "400 °C": {"r²SCAN": 0.0, "PBEsol": -0.6, "RPBE": 1.6, "spread": 2.2}}}, "log10 of the defect's own diffusion coefficient at 300 °C, in cm²/s": {"r²SCAN": -17.3, "PBEsol": -17.9, "RPBE": -15.7}, "log10 of δD, in cm³/s": {"100 °C": {"r²SCAN": -62.6, "PBEsol": -61.9, "RPBE": -56.8, "spread": 5.8}, "300 °C": {"r²SCAN": -44.0, "PBEsol": -43.6, "RPBE": -40.3, "spread": 3.7}, "400 °C": {"r²SCAN": -38.9, "PBEsol": -38.5, "RPBE": -35.7, "spread": 3.2}}, "limiting saddle, in r²SCAN": {"moving atoms": [{"element": "Si", "off the straight line": 0.87, "neighbours": {"Ru": "1 at 2.18, 1 at 2.32"}, "Bader charge": 0.65}], "structure": {"elements, in order": "Si24Ru24Si40Ru41", "positions": [[2.0603, 0.8411, 6.5], [8.2413, -7.5701, 7.6895], [10.3017, -5.8879, 8.8791], [6.181, -4.2057, 6.5], [4.1207, -2.5234, 7.6895], [6.181, -0.8412, 8.8791], [6.181, 0.8411, 6.5], [4.1207, 2.5234, 7.6895], [6.181, 4.2056, 8.8791], [6.181, 5.8879, 6.5], [12.362, -2.5234, 7.6895], [14.4223, -0.8412, 8.8791], [10.3017, -4.2057, 6.5], [8.2413, -2.5234, 7.6895], [10.3017, -0.8412, 8.8791], [10.3017, 0.8411, 6.5], [8.2413, 2.5234, 7.6895], [10.3017, 4.2056, 8.8791], [10.3017, 5.8879, 6.5], [8.2413, 7.5702, 7.6895], [2.0603, -0.8412, 8.8791], [14.4223, 0.8411, 6.5], [12.362, 2.5234, 7.6895], [6.181, -5.8879, 8.8791], [10.3017, -6.729, 6.5], [0.0, 0.0, 7.6895], [2.0603, 1.6823, 8.8791], [6.181, -1.6823, 6.5], [4.1207, -5.0468, 7.6895], [6.181, -3.3645, 8.8791], [6.181, 3.3645, 6.5], [4.1207, 0.0, 7.6895], [6.181, 1.6823, 8.8791], [14.4223, -1.6823, 6.5], [4.1207, 5.0468, 7.6895], [6.181, 6.7291, 8.8791], [10.3017, -1.6823, 6.5], [8.2413, -5.0468, 7.6895], [10.3017, -3.3645, 8.8791], [10.3017, 3.3645, 6.5], [8.2413, 0.0, 7.6895], [10.3017, 1.6823, 8.8791], [2.0603, -1.6823, 6.5], [8.2413, 5.0468, 7.6895], [10.3017, 6.7291, 8.8791], [6.181, -6.729, 6.5], [12.362, 0.0, 7.6895], [14.4223, 1.6823, 8.8791], [8.2414, -9.2829, 9.9985], [2.0497, 2.4769, 11.2851], [8.2414, -5.9157, 12.4562], [2.0197, 0.8284, 13.8287], [4.1289, -4.2339, 9.9948], [6.1828, -2.5549, 11.2739], [4.1064, -0.8557, 12.4103], [6.1712, -4.2332, 13.7356], [4.1313, -2.5837, 14.6829], [4.1182, 0.8143, 9.9936], [6.1723, 2.4868, 11.2862], [4.0926, 4.1847, 12.4156], [6.1707, 0.7978, 13.7506], [4.0981, 2.4653, 14.6752], [12.3539, -4.2339, 9.9948], [6.1734, 7.5218, 11.2794], [12.3764, -0.8558, 12.4104], [6.1785, 5.8424, 13.7786], [12.3515, -2.5836, 14.6829], [8.2414, -4.2261, 10.0003], [10.2999, -2.5549, 11.2739], [8.2414, -0.8485, 12.4033], [10.3118, -4.2334, 13.7352], [8.2412, -2.5331, 14.7073], [8.2414, 0.8201, 9.9942], [10.3104, 2.4868, 11.2861], [8.2414, 4.1884, 12.3989], [10.3122, 0.7978, 13.7508], [8.2415, 2.4664, 14.6835], [8.2414, 5.8566, 9.9933], [10.3095, 7.5218, 11.2794], [8.2415, 9.2013, 12.3782], [10.3045, 5.8425, 13.7787], [8.2415, 7.451, 14.6931], [12.3646, 0.8142, 9.9936], [14.4331, 2.477, 11.2851], [12.3903, 4.1847, 12.4156], [14.4631, 0.8283, 13.8284], [12.3847, 2.4653, 14.6751], [8.2419, -6.3221, 16.5479], [8.2414, -6.7451, 10.0384], [2.0736, -0.0487, 11.2102], [8.2414, -8.4935, 12.3197], [10.2635, -6.8195, 13.5501], [8.2415, 9.8954, 14.609], [4.1286, -1.6999, 10.0292], [6.1871, -5.084, 11.2221], [4.1412, -3.4022, 12.3309], [6.1721, -1.7553, 13.5718], [12.3654, 5.0088, 14.627], [4.1154, 3.3471, 10.0306], [6.1799, -0.026, 11.2236], [4.1152, 1.656, 12.3405], [6.1698, 3.273, 13.5818], [4.1043, -0.0326, 14.6283], [12.3541, -1.6998, 10.0292], [6.1724, 5.0055, 11.224], [12.3417, -3.4021, 12.3309], [14.4008, -1.8174, 13.5662], [4.1176, 5.0088, 14.627], [8.2414, -1.6808, 10.0135], [10.2957, -5.084, 11.2221], [8.2414, -3.3573, 12.32], [10.3106, -1.7554, 13.5719], [8.2417, -4.9631, 14.6651], [8.2413, 3.3501, 10.0312], [10.3028, -0.026, 11.2237], [8.2414, 1.6637, 12.3402], [10.313, 3.273, 13.5817], [8.2414, -0.0242, 14.6178], [8.2414, 8.3895, 10.0307], [10.3104, 5.0055, 11.224], [8.2414, 6.6839, 12.3321], [2.0822, -1.8174, 13.5662], [8.2414, 4.9833, 14.6209], [12.3674, 3.3471, 10.0306], [14.4092, -0.0487, 11.2103], [12.3676, 1.656, 12.3405], [6.2195, -6.8195, 13.5502], [12.3787, -0.0327, 14.6282], [8.2417, -7.8212, 14.9681]]}}}, "across [01-1]": {"the hops in one period of r²SCAN's route, each in some orientation and sense": [5, 1], "limiting hop": {"r²SCAN": 5, "PBEsol": 5, "RPBE": 5}, "migration barrier, eV": {"r²SCAN": 1.77, "PBEsol": 1.93, "RPBE": 1.68, "spread": "0.25 eV, or 14% of their mean size"}, "form 1 isn't on this route, whose barrier from its own lowest form is, in eV": {"r²SCAN": 1.58, "PBEsol": 1.69, "RPBE": 1.6}, "activation energy, with its formation, eV": {"r²SCAN": 3.84, "PBEsol": 3.88, "RPBE": 3.54, "spread": "0.33 eV, or 9% of their mean size"}, "rates": {"r²SCAN unstable mode, i THz": 1.9, "r²SCAN Vineyard prefactor from form 1, in the fixed cell, THz": 190.0, "log10 of the passages over one such saddle each way, per second, over the number of defects in the lowest form": {"100 °C": {"r²SCAN": -9.6, "PBEsol": -11.8, "RPBE": -8.4, "spread": 3.4}, "300 °C": {"r²SCAN": -1.3, "PBEsol": -2.7, "RPBE": -0.5, "spread": 2.2}, "400 °C": {"r²SCAN": 1.0, "PBEsol": -0.2, "RPBE": 1.7, "spread": 1.9}}}, "log10 of the defect's own diffusion coefficient at 300 °C, in cm²/s": {"r²SCAN": -15.9, "PBEsol": -17.3, "RPBE": -15.5}, "log10 of δD, in cm³/s": {"100 °C": {"r²SCAN": -60.8, "PBEsol": -61.3, "RPBE": -56.7, "spread": 4.6}, "300 °C": {"r²SCAN": -42.7, "PBEsol": -43.0, "RPBE": -40.1, "spread": 2.9}, "400 °C": {"r²SCAN": -37.7, "PBEsol": -37.9, "RPBE": -35.4, "spread": 2.5}}, "limiting saddle, in r²SCAN": {"moving atoms": [{"element": "Ru", "off the straight line": 0.02, "neighbours": {"Si": "1 at 2.34", "Ru": "2 at 2.48, 1 at 2.73"}, "Bader charge": -0.07, "moment": 1.93}, {"element": "Si", "off the straight line": 0.12, "neighbours": {"Ru": "1 at 2.34, 1 at 2.42, 2 at 2.49, 2 at 2.59, 2 at 2.65", "Si": "2 at 2.79, 1 at 2.92"}, "Bader charge": 0.92}], "structure": {"elements, in order": "Si24Ru24Si40Ru41", "positions": [[2.0603, 0.8411, 6.5], [8.2413, -7.5701, 7.6895], [10.3017, -5.8879, 8.8791], [6.181, -4.2057, 6.5], [4.1207, -2.5234, 7.6895], [6.181, -0.8412, 8.8791], [6.181, 0.8411, 6.5], [4.1207, 2.5234, 7.6895], [6.181, 4.2056, 8.8791], [6.181, 5.8879, 6.5], [12.362, -2.5234, 7.6895], [14.4223, -0.8412, 8.8791], [10.3017, -4.2057, 6.5], [8.2413, -2.5234, 7.6895], [10.3017, -0.8412, 8.8791], [10.3017, 0.8411, 6.5], [8.2413, 2.5234, 7.6895], [10.3017, 4.2056, 8.8791], [10.3017, 5.8879, 6.5], [8.2413, 7.5702, 7.6895], [2.0603, -0.8412, 8.8791], [14.4223, 0.8411, 6.5], [12.362, 2.5234, 7.6895], [6.181, -5.8879, 8.8791], [10.3017, -6.729, 6.5], [0.0, 0.0, 7.6895], [2.0603, 1.6823, 8.8791], [6.181, -1.6823, 6.5], [4.1207, -5.0468, 7.6895], [6.181, -3.3645, 8.8791], [6.181, 3.3645, 6.5], [4.1207, 0.0, 7.6895], [6.181, 1.6823, 8.8791], [14.4223, -1.6823, 6.5], [4.1207, 5.0468, 7.6895], [6.181, 6.7291, 8.8791], [10.3017, -1.6823, 6.5], [8.2413, -5.0468, 7.6895], [10.3017, -3.3645, 8.8791], [10.3017, 3.3645, 6.5], [8.2413, 0.0, 7.6895], [10.3017, 1.6823, 8.8791], [2.0603, -1.6823, 6.5], [8.2413, 5.0468, 7.6895], [10.3017, 6.7291, 8.8791], [6.181, -6.729, 6.5], [12.362, 0.0, 7.6895], [14.4223, 1.6823, 8.8791], [8.241, -9.2771, 9.9978], [2.0604, 2.4847, 11.2688], [8.2319, -5.9182, 12.3587], [2.0603, 0.8004, 13.7897], [8.2197, -7.6615, 14.7259], [4.1203, -4.2312, 9.9943], [6.1814, -2.5599, 11.2807], [4.117, -0.8573, 12.4078], [6.1085, -4.2004, 13.8516], [4.1345, -2.5838, 14.708], [4.1211, 0.8165, 9.9978], [6.1876, 2.4842, 11.2912], [4.1301, 4.1754, 12.3587], [6.1908, 0.8093, 13.7593], [4.1421, 2.4321, 14.7258], [12.3666, -4.2273, 9.9934], [6.1806, 7.5335, 11.2806], [12.3621, -0.8553, 12.4117], [6.2535, 5.8934, 13.8525], [12.3896, -2.5985, 14.7095], [8.2369, -4.2273, 9.9934], [10.3017, -2.55, 11.2882], [8.2413, -0.8553, 12.4119], [10.3017, -4.1657, 13.7234], [8.214, -2.5985, 14.7096], [8.2397, 0.8147, 9.9934], [10.3017, 2.4778, 11.2726], [8.2394, 4.1841, 12.4116], [10.3017, 0.8128, 13.8155], [8.2546, 2.4515, 14.6924], [8.2418, 5.8624, 9.9943], [10.3017, 7.5329, 11.2847], [8.245, 9.2362, 12.4078], [10.3017, 5.8392, 13.7074], [8.2274, 7.5098, 14.708], [12.3637, 0.8146, 9.9934], [14.4158, 2.4842, 11.2912], [12.3639, 4.1842, 12.4115], [14.4125, 0.8092, 13.7592], [12.3488, 2.4514, 14.6924], [8.244, -6.7469, 10.0285], [2.0604, -0.0309, 11.2283], [8.2678, -8.4153, 12.3581], [10.3016, -6.8123, 13.6752], [8.2333, 10.0468, 14.6201], [4.1168, -1.7012, 10.04], [6.187, -5.0799, 11.2099], [4.1279, -3.405, 12.3488], [6.1831, -1.7731, 13.5658], [12.3116, 4.9949, 14.6393], [4.118, 3.3466, 10.0286], [6.1601, -0.0201, 11.226], [4.0943, 1.6782, 12.3582], [6.206, 3.274, 13.576], [4.1287, -0.0467, 14.6202], [12.3745, -1.6953, 10.0331], [6.175, 5.0136, 11.2098], [12.3456, -3.3889, 12.3416], [14.4203, -1.7732, 13.5656], [4.1807, 4.9446, 14.5687], [8.2289, -1.6953, 10.0332], [10.3017, -5.1014, 11.247], [8.2576, -3.3889, 12.3417], [10.3017, -1.7537, 13.5885], [8.1813, -5.149, 14.5687], [8.2434, 3.3479, 10.0399], [10.3017, -0.0495, 11.2092], [8.2481, 1.6344, 12.3349], [10.3017, 3.251, 13.5587], [8.2343, -0.0464, 14.6318], [8.2452, 8.3922, 10.0401], [10.3017, 5.0165, 11.2228], [8.2341, 6.6883, 12.3488], [2.0603, -1.787, 13.5784], [8.2917, 4.9949, 14.6394], [12.36, 3.3479, 10.0399], [14.4433, -0.02, 11.2259], [12.3553, 1.6344, 12.3348], [6.156, -6.8196, 13.576], [12.369, -0.0465, 14.6317], [2.0603, 4.9403, 15.8453]]}}}}, "in a cell of 96 sites, which isn't used": {"effective formation energy, eV": {"r²SCAN": 2.04, "RPBE": 1.8}, "migration barrier, eV": {"along [01-1]": {"r²SCAN": 1.91, "PBEsol": 2.04, "RPBE": 1.72}, "across [01-1]": {"r²SCAN": 1.79, "PBEsol": 1.98, "RPBE": 1.71}}}, "for reference, copper's adatom on (111), calculated alike": {"migration barrier, eV": {"r²SCAN": 0.05, "PBEsol": 0.05, "RPBE": 0.05}, "activation energy, with its formation, eV": {"r²SCAN": 0.94, "PBEsol": 0.99, "RPBE": 0.75}}, "doubts": ["In r²SCAN the Ru vacancy on (211) forms for under 0.15 eV, so in equilibrium this face wouldn't stay as it was cut.", "Some of these results are doubtful; see the notes after them."], "notes_on_the_results": {"doubts": ["Some of its structures, but not all, have moments on the slab's held underside, and their magnetism lowers them by up to 0.38 eV in r²SCAN. So that much of its energies' differences may not be the defect's own.", "The search found other magnetic states, lower by up to 0.38 eV in r²SCAN, 0.07 eV in PBEsol and 0.12 eV in RPBE. Their energies are used, but their structures weren't relaxed again. r²SCAN tends to overstate metals' magnetism.", "In r²SCAN the Si adatom on (211) forms for under 0.15 eV, so in equilibrium this face wouldn't stay as it was cut."]}, "run_times": ["r²SCAN relaxation of the crystal, and its stresses in each functional, in the DFT code (2 atoms): 18 s on 16 vCPUs (AMD EPYC).", "r²SCAN relaxation of the clean face in the DFT code (16 atoms): 13 s on 16 vCPUs (AMD EPYC).", "r²SCAN relaxation (96 atoms): 30 s on 16 vCPUs (AMD EPYC).", "r²SCAN single point, with a search for lower electronic states, in the DFT code, 19 runs (96 to 129 atoms): 29 to 110 s each on one H100.", "PBEsol single point, with a search for lower electronic states, in the DFT code, 17 runs (96 to 129 atoms): 16 to 26 s each on one H100.", "RPBE single point, with a search for lower electronic states, in the DFT code, 15 runs (96 to 129 atoms): 16 to 33 s each on one H100.", "r²SCAN vibrations in the DFT code, 2 runs (96 to 128 atoms): 65 to 103 s each on one H100.", "search for forms and paths on a learned potential, 3 runs (97 to 129 atoms): 1,134 to 1,708 s each on 16 vCPUs (AMD EPYC).", "r²SCAN single points on proposed structures in the DFT code, 5 runs (97 atoms): 156 to 413 s each on 16 vCPUs (Intel Xeon, Intel Xeon 6975P-C).", "r²SCAN relaxation, 13 runs (97 to 129 atoms): 9 to 30 s each on one H100.", "r²SCAN climbing-image elastic band in the DFT code, 12 runs (97 to 129 atoms): 30 to 89 s each on one H100.", "r²SCAN vibrations, for some of the atoms, in the DFT code, 9 runs (97 atoms): 98 to 127 s each on one H100.", "r²SCAN single points on proposed structures in the DFT code, 5 runs (129 atoms): 16 to 24 s each on one H100.", "r²SCAN single point, with a search for lower electronic states, in the DFT code, 3 runs (129 atoms): 1,399 to 1,543 s each on 16 vCPUs (AMD EPYC, Intel Xeon).", "PBEsol single point, with a search for lower electronic states, in the DFT code, 5 runs (129 atoms): 183 to 626 s each on 16 vCPUs (AMD EPYC, Intel Xeon).", "RPBE single point, with a search for lower electronic states, in the DFT code, 7 runs (129 atoms): 180 to 886 s each on 16 vCPUs (AMD EPYC, Intel Xeon).", "r²SCAN single point, with a search for lower electronic states, in the DFT code, in which at least one calculation stopped for want of memory, 3 runs (129 atoms): 637 to 1,014 s each on 16 vCPUs (AMD EPYC).", "r²SCAN vibrations, for some of the atoms, in the DFT code, 12 runs (129 atoms): 3,036 to 9,267 s each on 16 vCPUs (AMD EPYC, Intel Xeon)."]}